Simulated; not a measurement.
{"formula": "K2Au2Se3", "space_group": "C2/c", "property": "Mössbauer parameters", "of": {"nucleus": "197Au"}, "method": {"name": "r²SCAN+rVV10", "program": "dft", "known_error": "Those of linear gold(I) were 11 to 38% too small, and those of square-planar gold(III) up to 1.9 mm/s off, most of all where the measured one is near zero."}, "notes": ["Spin–orbit coupling is left out, which can move the gradients at and beside Au. In our tests it moved some heavy elements' by next to nothing, and Bi's in Bi₂Se₃ by over half.", "The line was fitted to shifts from −1.47 to +2.45 mm/s, so one outside that range may be further off.", "The remaining notes are on the crystal's structure and ground state.", "The gap in r²SCAN+rVV10 is typically 20 to 30% too narrow, by our tests."], "values": {"sites": {"Au": {"isomer_shift_mm_per_s": null, "quadrupole_splitting_mm_per_s": -5.28, "Vzz_1e21_V_per_m2": -49.8, "asymmetry": 0.02, "Vzz_axis": "towards a neighbouring Se"}}}, "structure": {"cell": {"a": 9.466, "b": 12.434, "c": 6.88, "beta": 91.79}, "sites": [["K", "8f", 0.2507, 0.1122, 0.3615], ["Au", "8f", 0.074, 0.2165, 0.9623], ["Se", "4e", 0, 0.929, 0.25], ["Se", "8f", 0.1192, 0.3643, 0.1855]], "relaxed_in": "r²SCAN+rVV10", "starting_structure": "a guess, made by putting other elements into another crystal's structure, and relaxing or resizing it with learned potentials"}, "ground_state": {"method": "r²SCAN+rVV10", "program": "dft", "energy_above_hull_meV_per_atom": 51, "magnetic_order": "none"}, "notes_on_the_results": {"notes": ["The parameters are for atoms at rest. Velocities are for the γ ray of 77.3 keV. The splitting has the sign of eQVzz, for the ground level's tabulated quadrupole moment Q of +547 mb (Stone, IAEA, INDC(NDS)-0833, 2021).", "At Au the isomer shift comes out as +3.19 mm/s.", "By Löwdin's projections in the DFT code, Au's d orbitals hold 9.71 electrons, and dxy + dx²−y² − (dxz + dyz)/2 − dz² is +0.23, with z along the axis of Vzz. These counts move charge from anions to cations, so they compare only between sites with like neighbours, and to about 0.03 electron. A positive imbalance makes Vzz more positive, but uneven p orbitals, which aren't counted, often outweigh it.", "The isomer shift is against a source in Pt, from the density at the nucleus by a straight line that is fitted to the measured shifts of 12 sites. It misses those by nearly a fifth of their range, so the shift isn't given as a value."]}, "run_times": {"this_property": ["r²SCAN+rVV10 single point with electric field gradients (14 atoms, 96 k-points): 40 s on 4 vCPUs (Intel Xeon).", "r²SCAN+rVV10 single point (14 atoms, 96 k-points): 19 s on 16 vCPUs (Intel Xeon).", "Together these used 7.7 vCPU-minutes."]}}